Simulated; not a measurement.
{"formula": "Y3Pd7Si4", "space_group": "C2/m", "property": "relaxed structure and formation energy", "method": {"name": "r²SCAN", "program": "dft", "known_error": "On alloys and other crystals with few anions or none in our tests, it missed measured formation enthalpies by 0.05 eV per atom and volumes by 1.5% on average. Its competing phases and elements may have used any of our builds. Put on one zero, their energies agreed within 0.13 meV per atom in nine of ten, but about one magnetic run in fifty ended in another state."}, "notes": ["A learned potential took the relaxation's first steps, and DFT finished it. No distortion of lower symmetry was looked for, except any that an order of spins or orbitals brings, so the crystal may be unstable against one.", "The hull is built from a list of measured and predicted phases of these elements, in the same method. Most of those were relaxed by a learned potential and then loosely by DFT, which in a few left the potential's cell as it was.", "In our tests the cohesive energies of 22 transition metals missed by 0.4 eV per atom on average, and a compound carries its elements' errors in proportion.", "The states at the Fermi level are averaged over about 0.1 eV.", "A label such as Y1 counts that element's sites, in the structure's order.", "The formation energy is relative to hcp Y (ferromagnetic in r²SCAN, unlike the real metal; the moments lower that metal by about 40 meV per Y atom), fcc Pd (ferromagnetic in r²SCAN, unlike the real metal; the moments lower that metal by about 10 meV per Pd atom) and diamond Si.", "Our list of phases has no other structure of this formula, so none was compared."], "values": {"formation_energy_eV_per_atom": -0.954, "energy_above_hull_meV_per_atom": 21, "cohesive_energy_eV_per_atom": 5.22, "band_gap_eV": 0.0, "states_at_fermi_level_per_eV_per_atom": 0.42, "unenhanced_sommerfeld_coefficient_mJ_per_K2_per_mol_of_atoms": 0.98, "density_g_per_cm3": 7.84, "volume_Å3_per_atom": 17.02, "magnetic_order": "none", "dimensions_of_bonding": 3, "is_polar": false, "nearest_neighbours_Å": {"Pd–Si": 2.43, "Y–Si": 2.96}, "neighbours": {"Y1": "6 Si (2 at 2.96 and 4 at 3.09 Å) and 10 Pd (4 at 3.21, 2 at 3.25 and 4 at 3.47 Å)", "Y2": "4 Si (2 at 2.97 and 2 at 2.99 Å) and 10 Pd at 2.98 to 3.25 Å", "Pd1": "2 Si at 2.50 Å (180° apart), 6 Pd (4 at 2.97 and 2 at 3.12 Å) and 4 Y at 2.98 Å", "Pd2": "3 Si (2 at 2.43 and 1 at 2.51 Å), 5 Pd (2 at 2.85, 2 at 2.87 and 1 at 3.12 Å) and 4 Y (1 at 3.00, 2 at 3.07 and 1 at 3.25 Å)", "Pd3": "4 Si (1 at 2.49, 1 at 2.52 and 2 at 2.58 Å), 3 Pd (1 at 2.78 and 2 at 2.98 Å) and 5 Y (2 at 3.03, 1 at 3.25 and 2 at 3.47 Å)", "Pd4": "3 Si (1 at 2.46 and 2 at 2.50 Å), 5 Pd (1 at 2.78, 2 at 2.87 and 2 at 2.97 Å) and 4 Y (1 at 3.07, 1 at 3.15 and 2 at 3.21 Å)", "Si1": "6 Pd (3 at 2.50, 1 at 2.52 and 2 at 2.58 Å) and 3 Y (1 at 2.96 and 2 at 2.97 Å)", "Si2": "5 Pd at 2.43 to 2.51 Å and 4 Y (2 at 2.99 and 2 at 3.09 Å) [1 more Y at 3.69 Å]"}, "lowest_mixture_of_other_formulas": [{"formula": "Y2Pd5Si2", "space_group": "P4/mmm", "share_of_atoms": 0.643, "formation_energy_eV_per_atom": -0.974, "structure_is_from": "Alexandria"}, {"formula": "YPd2Si2", "space_group": "I4/mmm", "share_of_atoms": 0.357, "formation_energy_eV_per_atom": -0.976, "structure_is_from": "the Materials Project"}], "energy_above_that_mixture_meV_per_atom": 21}, "structure": {"cell": {"a": 15.496, "b": 4.016, "c": 9.391, "beta": 125.39}, "sites": [["Y", "2a", 0, 0, 0], ["Y", "4i", 0.3253, 0, 0.3275], ["Pd", "2c", 0, 0, 0.5], ["Pd", "4i", 0.1702, 0, 0.4215], ["Pd", "4i", 0.3059, 0, 0.9639], ["Pd", "4i", 0.4918, 0, 0.7254], ["Si", "4i", 0.1098, 0, 0.8266], ["Si", "4i", 0.3343, 0, 0.7285]], "relaxed_in": "r²SCAN", "before_relaxation": {"source": "a calculated one from the Alexandria database", "space_group": "C2/m", "cell": {"a": 15.559, "b": 4.045, "c": 9.438, "beta": 125.27}, "sites": [["Y", "2a", 0, 0, 0], ["Y", "4i", 0.3246, 0, 0.3262], ["Pd", "2c", 0, 0, 0.5], ["Pd", "4i", 0.17, 0, 0.4221], ["Pd", "4i", 0.3063, 0, 0.9642], ["Pd", "4i", 0.4916, 0, 0.7242], ["Si", "4i", 0.1096, 0, 0.8265], ["Si", "4i", 0.3347, 0, 0.7296]]}}, "notes_on_the_results": {"notes": ["The relaxed crystal is itself among the listed phases, one from Alexandria.", "No lower state came from starting with parallel spins."]}, "run_times": {"relaxation_and_ground_state": ["The learned potential PET-MAD, first guess at the structure, which DFT may not use (14 atoms): 13 s on 4 vCPUs (AMD EPYC).", "r²SCAN single point, 2 runs (14 atoms): 16 s (40 k-points, spin-polarised) and 16 s (135 k-points, light settings) on 4 vCPUs (AMD EPYC).", "r²SCAN single point, 3 runs (14 atoms): from 9 s (135 k-points, spin-polarised, light settings) to 14 s (384 k-points) on 16 vCPUs (AMD EPYC), summing to 33 s.", "r²SCAN relaxation (14 atoms, 160 k-points, 5 steps): 14 s on 16 vCPUs (AMD EPYC).", "r²SCAN single point with band energies (14 atoms, 225 k-points, bands at 309 k-points): 21 s on 16 vCPUs (AMD EPYC).", "Together these used 21 vCPU-minutes."]}}